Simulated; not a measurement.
{"formula": "VIr", "space_group": "Cmmm", "property": "plasma frequency and Fermi velocity", "method": {"name": "r²SCAN", "program": "The DFT code and BoltzTraP2 26.3.1", "known_error": "In our tests on 28 metals, its plasma frequencies missed the measured ones by 13% in the median and were mostly too high, most of all in the magnets Fe and FeSn, at 1.7 and 2.6 times the measured."}, "notes": ["BoltzTraP2 interpolated the bands from 300 irreducible k-points. The sums over the Fermi surface are at 300 K, without spin–orbit coupling. The plasma frequency is Drude's, unscreened. All electrons are taken to have one mean free path λ, which isn't calculated. Correlations that make electrons heavier are left out.", "These are the figures of the magnetic order that is given, and can change much with that order.", "The remaining notes are on the crystal's structure and ground state.", "A crystal with this formula and space group has been made, but this one began from another, predicted structure, and needn't have the same arrangement of atoms."], "caution": "The crystal's structure or ground state is in some doubt; see the notes after the results.", "structure": {"cell": {"a": 7.141, "b": 7.741, "c": 3.966}, "sites": [["V", "2a", 0, 0, 0], ["V", "2b", 0.5, 0, 0], ["V", "4j", 0, 0.2148, 0.5], ["Ir", "4e", 0.25, 0.25, 0], ["Ir", "4h", 0.2779, 0, 0.5]], "relaxed_in": "r²SCAN", "starting_structure": "a calculated one from the Alexandria database"}, "values": {"plasma_frequency_eV": 3.43, "rms_fermi_velocity_1e5_m_per_s": 3.37, "resistivity_times_mean_free_path_1e-16_ohm_m2": 14.9, "lowest_plasma_frequency_eV": 2.86, "highest_plasma_frequency_eV": 4.07, "resistivity_times_mean_free_path_along_best_axis_1e-16_ohm_m2": 10.3, "resistivity_times_mean_free_path_along_worst_axis_1e-16_ohm_m2": 22.2}, "ground_state": {"method": "r²SCAN", "program": "dft", "energy_above_hull_meV_per_atom": 27, "magnetic_order": "antiferromagnetic"}, "notes_on_the_results": {"notes": ["The plasma frequency is 4.07 eV along c, 3.27 along b and 2.86 along a, with a root mean square of 3.43. On their own k-mesh, these sums have 0.54 states per eV and atom at the Fermi level.", "The resistivity times λ is 10.3 × 10⁻¹⁶ Ω m² along c, 16.9 along b and 22.2 along a, with a harmonic mean of 14.9.", "The remaining notes are on the crystal's structure and ground state.", "The crystal lies 27 meV per atom above another structure of this formula, a measured one (COD 2310206) in space group Cmmm too but with its atoms arranged differently.", "DFT often gives a metal weak moments that the real one lacks, so this one's may not be real."]}, "run_times": {"this_property": ["r²SCAN single point with band energies, 3 runs (8 atoms, 784 k-points, spin-polarised): from 22 s (bands at 320 k-points) to 58 s (bands at 300 k-points) on 16 vCPUs, summing to 1.9 min.", "BoltzTraP2, band interpolation and Boltzmann transport, 2 runs (8 atoms, 18 bands): 6 s (124 irreducible k-points) and 6 s (300 irreducible k-points) on 4 vCPUs (Intel Xeon).", "Together these used 32 vCPU-minutes."]}}